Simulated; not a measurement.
{"formula": "Sr6MgAl", "space_group": "I4/mmm", "property": "orbital make-up of the electronic states", "method": {"name": "r²SCAN, with Löwdin's projections of the states", "program": "our DFT code", "known_error": "In our tests on 61 crystals, our DFT code and VASP agreed within 0.05 eV on a centre and 1 point on a share nine times in ten, but another choice of orbitals often changes a share by 10 to 60% of itself, and typically moves a centre by 0.1 eV, or by 0.3 for an early metal's d and 0.7 for a metal's p."}, "notes": ["Our DFT code projects the states on free atoms' orbitals, made orthogonal by Löwdin's method, and our own script averages over energy, so counts and shares are approximate.", "A shell's centre is the mean energy of the middle 80% of its filled states, over all its element's atoms, and its marks are the means around their 10% and 90% points. Its count includes its share of the bonds, so a formally empty shell has one too.", "Energies are from the Fermi level, and states are counted down to −17 eV. A shell may have gaps between its marks, so its centre is a mean and needn't be a level. Weight in a distant band can pull a mark far out, and the centre too.", "Densities of states are of both spins, and are converged to about 5%, except beside narrow peaks and in dips. Those at the Fermi level are averaged over about 0.1 eV, so beside a steep edge they take in its tail.", "The rest of the states lies in shells that aren't named, such as most elements' outer s, or in no orbital, as between the atoms. Most metals' empty p shells aren't projected on, so their neighbours' counts and shares take in part of that weight.", "The empty d shell of Sr is projected on for the shares, and not for the counts.", "The d shell of Sr is wide enough to take in part of the neighbours' states, so its weight at the Fermi level can be too high."], "structure": {"cell": {"a": 5.833, "c": 20.985}, "sites": [["Sr", "4e", 0, 0, 0.2497], ["Sr", "8g", 0, 0.5, 0.094], ["Mg", "2a", 0, 0, 0], ["Al", "2b", 0, 0, 0.5]], "relaxed_in": "r²SCAN", "starting_structure": "a calculated one from the Alexandria database"}, "values": {"filled_shells": {"Al 3p": {"electrons_per_atom": 3.5, "centre_eV": -0.97, "lower_mark_eV": -2.4, "upper_mark_eV": -0.2}}, "states_at_the_fermi_level_per_eV_per_atom": 0.74, "mean_states_per_eV_per_atom_in_ranges_from_the_fermi_level": {"−1.5 to 0 eV": 0.79, "−0.3 to 0 eV": 0.98, "0 to 0.3 eV": 0.84, "0 to 1.5 eV": 1.13}, "shares_at_the_fermi_level_percent": {"Sr 4d": 64, "Al 3p": 13, "the rest": 23}, "states_at_the_fermi_level_per_eV_per_atom_of_its_element": {"Sr 4d": 0.63, "Al 3p": 0.8}}, "ground_state": {"method": "r²SCAN", "program": "our DFT code", "energy_above_hull_meV_per_atom": 48, "magnetic_order": "none"}, "notes_on_the_results": {"notes": ["Within 1.5 eV of the Fermi level the density of states, per eV and atom and averaged over about 0.1 eV, is highest (1.54) at +1.15 eV. Within 1.5 eV of the Fermi level it is lowest (0.42) at the lower end of that range."]}, "run_times": {"this_property": ["Our DFT code, r²SCAN single point with density of states, 2 runs (8 atoms, 7×7×7 k-mesh, 12×12×12 k-mesh for the density of states): 24 to 25 s each on 16 vCPUs (AMD EPYC).", "Of these, the runs added for the analysis of the shells (methods run: r²SCAN) used 6.4 vCPU-minutes.", "Of these, the runs added for the analysis of the Fermi level (methods run: r²SCAN) used 6.7 vCPU-minutes.", "A calculation may also rest on runs that weren't added for it."]}}